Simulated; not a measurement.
{"formula": "CaPt2In2", "space_group": "P2_1/m", "property": "orbital make-up of the electronic states", "method": {"name": "r²SCAN, with Löwdin's projections of the states", "program": "our DFT code", "known_error": "In our tests on 61 crystals, our DFT code and VASP agreed within 0.05 eV on a centre and 1 point on a share nine times in ten, but another choice of orbitals often changes a share by 10 to 60% of itself, and typically moves a centre by 0.1 eV, or by 0.3 for an early metal's d and 0.7 for a metal's p."}, "notes": ["Our DFT code projects the states on free atoms' orbitals, made orthogonal by Löwdin's method, and our own script averages over energy, so counts and shares are approximate.", "A shell's centre is the mean energy of the middle 80% of its filled states, over all its element's atoms, and its marks are the means around their 10% and 90% points. Its count includes its share of the bonds, so a formally empty shell has one too.", "Energies are from the Fermi level, and states are counted down to −12 eV, or −17 for In 5s and In 5p. A shell may have gaps between its marks, so its centre is a mean and needn't be a level. Weight in a distant band can pull a mark far out, and the centre too.", "Densities of states are of both spins, and are converged to about 5%, except beside narrow peaks and in dips. Those at the Fermi level are averaged over about 0.1 eV, so beside a steep edge they take in its tail.", "The rest of the states lies in shells that aren't named, such as most elements' outer s, or in no orbital, as between the atoms. Most metals' empty p shells aren't projected on, so their neighbours' counts and shares take in part of that weight.", "The empty d shell of Ca is projected on for the shares, and not for the counts.", "The d shell of Ca is wide enough to take in part of the neighbours' states, so its weight at the Fermi level can be too high.", "These states are calculated without spin–orbit coupling, which would split In 5p and Pt 5d."], "structure": {"cell": {"a": 5.041, "b": 4.615, "c": 9.84, "beta": 100.71}, "sites": [["Ca", "2e", 0.224, 0.25, 0.2651], ["Pt", "2e", 0.1654, 0.25, 0.8781], ["Pt", "2e", 0.6637, 0.25, 0.5091], ["In", "2e", 0.1987, 0.25, 0.6137], ["In", "2e", 0.7052, 0.25, 0.9802]], "relaxed_in": "r²SCAN", "starting_structure": "a calculated one from the Alexandria database"}, "values": {"filled_shells": {"Pt 5d": {"electrons_per_atom": 9.2, "centre_eV": -3.15, "lower_mark_eV": -4.6, "upper_mark_eV": -1.8}, "In 5s": {"electrons_per_atom": 1.3, "centre_eV": -5.86, "lower_mark_eV": -8.2, "upper_mark_eV": -1.4}, "In 5p": {"electrons_per_atom": 2.2, "centre_eV": -3.14, "lower_mark_eV": -6.4, "upper_mark_eV": -0.4}}, "states_at_the_fermi_level_per_eV_per_atom": 0.4, "mean_states_per_eV_per_atom_in_ranges_from_the_fermi_level": {"−1.5 to 0 eV": 0.39, "−0.3 to 0 eV": 0.41, "0 to 0.3 eV": 0.4, "0 to 1.5 eV": 0.39}, "shares_at_the_fermi_level_percent": {"In 5p": 45, "Pt 5d": 22, "Ca 3d": 14, "In 5s": 8, "the rest": 12}, "states_at_the_fermi_level_per_eV_per_atom_of_its_element": {"Ca 3d": 0.27, "Pt 5d": 0.22, "In 5s": 0.077, "In 5p": 0.44}}, "ground_state": {"method": "r²SCAN", "program": "our DFT code", "energy_above_hull_meV_per_atom": 48, "magnetic_order": "none"}, "notes_on_the_results": {"notes": ["Within 1.5 eV of the Fermi level the density of states, per eV and atom and averaged over about 0.1 eV, is highest (0.43) at +0.80 eV. Within 1.5 eV of the Fermi level it is lowest (0.33) at −1.30 eV."]}, "run_times": {"this_property": ["Our DFT code, r²SCAN single point with density of states, 2 runs (10 atoms, 224 k-points, 1,274-point k-mesh for the density of states): 41 to 42 s each on 16 vCPUs (AMD EPYC).", "Of these, the runs added for the analysis of the shells (methods run: r²SCAN) used 11 vCPU-minutes.", "Of these, the runs added for the analysis of the Fermi level (methods run: r²SCAN) used 11 vCPU-minutes.", "A calculation may also rest on runs that weren't added for it."]}}